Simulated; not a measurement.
{"formula": "Sc2MnZn16", "space_group": "R3m", "property": "orbital make-up of the electronic states", "method": {"name": "r²SCAN, with Löwdin's projections of the states", "program": "our DFT code", "known_error": "In our tests on 61 crystals, our DFT code and VASP agreed within 0.05 eV on a centre and 1 point on a share nine times in ten, but another choice of orbitals often changes a share by 10 to 60% of itself, and typically moves a centre by 0.1 eV, or by 0.3 for an early metal's d and 0.7 for a metal's p."}, "notes": ["Our DFT code projects the states on free atoms' orbitals, made orthogonal by Löwdin's method, and our own script averages over energy, so counts and shares are approximate.", "A shell's centre is the mean energy of the middle 80% of its filled states, over all its element's atoms, and its marks are the means around their 10% and 90% points. Its count includes its share of the bonds, so a formally empty shell has one too.", "In our tests against measurement (in arXiv:1505.05245 and arXiv:2007.11150), r²SCAN put the d states of Zn and Cd 1.6 to 3.2 eV too high.", "Energies are from the Fermi level, and states are counted down to −12 eV, or −17 for Sc 3d and Zn 3d. A shell may have gaps between its marks, so its centre is a mean and needn't be a level. Weight in a distant band can pull a mark far out, and the centre too.", "Densities of states are of both spins, and are converged to about 5%, except beside narrow peaks and in dips. Those at the Fermi level are averaged over about 0.1 eV, so beside a steep edge they take in its tail.", "The d shell of Sc is wide enough to take in part of the neighbours' states, so its weight in the filled states and at the Fermi level can be too high.", "The remaining notes are on the crystal's structure and ground state.", "r²SCAN can give a metal moments that are too large, or that the real one lacks, and can choose the wrong order."], "caution": "Some of these results are doubtful; see the notes after them.", "values": {"filled_shells": {"Sc 3d": {"electrons_per_atom": 2.3, "centre_eV": -1.56, "lower_mark_eV": -5.5, "upper_mark_eV": -0.2}, "Mn 3d": {"electrons_per_atom": 5.7, "centre_eV": -3.32, "lower_mark_eV": -4.8, "upper_mark_eV": -1.3}, "Zn 3d": {"electrons_per_atom": 10.0, "centre_eV": -7.84, "lower_mark_eV": -8.6, "upper_mark_eV": -7.2}}, "states_at_the_fermi_level_per_eV_per_atom": 0.3, "mean_states_per_eV_per_atom_in_ranges_from_the_fermi_level": {"−1.5 to 0 eV": 0.35, "−0.3 to 0 eV": 0.34, "0 to 0.3 eV": 0.29, "0 to 1.5 eV": 0.35}, "shares_at_the_fermi_level_percent": {"Sc 3d": 34, "Mn 3d": 11, "Zn 3d": 2, "the rest": 53}, "states_at_the_fermi_level_per_eV_per_atom_of_its_element": {"Sc 3d": 0.95, "Mn 3d": 0.62, "Zn 3d": 0.007}}, "structure": {"cell": {"a": 8.745, "c": 12.895}, "sites": [["Sc", "3a", 0, 0, 0], ["Sc", "3a", 0, 0, 0.3295], ["Mn", "3a", 0, 0, 0.5686], ["Zn", "3a", 0, 0, 0.7721], ["Zn", "9b", 0.1648, 0.8352, 0.1456], ["Zn", "9b", 0.1668, 0.8332, 0.496], ["Zn", "9b", 0.1747, 0.8253, 0.8446], ["Zn", "18c", 0.0345, 0.368, 0.3289]], "relaxed_in": "r²SCAN", "starting_structure": "a calculated one from the Alexandria database"}, "ground_state": {"method": "r²SCAN", "program": "our DFT code", "energy_above_hull_meV_per_atom": 14, "magnetic_order": "antiferromagnetic"}, "notes_on_the_results": {"notes": ["Within 1.5 eV of the Fermi level the density of states, per eV and atom and averaged over about 0.1 eV, is highest (0.56) at +0.95 eV. Within 1.5 eV of the Fermi level it is lowest (0.23) at +0.40 eV.", "The rest of the states lies in shells that aren't named, such as most elements' outer s, or in no orbital, as between the atoms. At the Fermi level it is so large that the named shells are a poor description. Most metals' empty p shells aren't projected on, so their neighbours' counts and shares take in part of that weight."]}, "run_times": {"this_property": ["Our DFT code, r²SCAN single point with density of states (38 atoms, 5×5×5 k-mesh, 9×9×9 k-mesh for the density of states, spin-polarised): 23 min on 16 vCPUs (Intel Xeon)."]}}